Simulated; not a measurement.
{"formula": "Ca2MgAu3", "space_group": "P-3m1", "property": "electric field gradients and quadrupole couplings", "method": {"name": "r²SCAN", "program": "dft", "known_error": "These runs use's own PAW data, which differ from the ground state's."}, "notes": ["The gradients are for atoms at rest. Vzz is the tensor's principal value of largest size. A coupling is the size of eQVzz/h, for the isotope's tabulated quadrupole moment Q (Stone, IAEA, INDC(NDS)-0833, 2021). A site's number counts its element's sites in the structure's order.", "Spin–orbit coupling is left out, which can move the gradients at and beside Au. In our tests it moved some heavy elements' by next to nothing, and Bi's in Bi₂Se₃ by over half."], "caution": "Some of these results are doubtful; see the notes after them.", "structure": {"cell": {"a": 4.993, "c": 12.059}, "sites": [["Ca", "1a", 0, 0, 0], ["Ca", "1b", 0, 0, 0.5], ["Ca", "2d", "1/3", "2/3", 0.1781], ["Mg", "2d", "1/3", "2/3", 0.6628], ["Au", "2c", 0, 0, 0.2539], ["Au", "2d", "1/3", "2/3", 0.4263], ["Au", "2d", "1/3", "2/3", 0.9043]], "relaxed_in": "r²SCAN", "starting_structure": "a calculated one from the Alexandria database"}, "values": {"sites": {"Ca1": {"Vzz_1e21_V_per_m2": -0.29, "asymmetry": 0.0, "isotope": "43Ca", "quadrupole_coupling_size_MHz": 0.284, "highest_NQR_line_MHz": 0.061}, "Ca2": {"Vzz_1e21_V_per_m2": 1.21, "asymmetry": 0.0, "isotope": "43Ca", "quadrupole_coupling_size_MHz": 1.2, "highest_NQR_line_MHz": 0.257}, "Ca3": {"Vzz_1e21_V_per_m2": 0.63, "asymmetry": 0.0, "isotope": "43Ca", "quadrupole_coupling_size_MHz": 0.622, "highest_NQR_line_MHz": 0.133}, "Mg": {"Vzz_1e21_V_per_m2": -0.41, "asymmetry": 0.0, "isotope": "25Mg", "quadrupole_coupling_size_MHz": 1.98, "highest_NQR_line_MHz": 0.594}, "Au1": {"Vzz_1e21_V_per_m2": 12.0, "asymmetry": 0.0, "Vzz_axis": "along c (towards a neighbouring Ca)", "isotope": "197Au", "quadrupole_coupling_size_MHz": 158, "highest_NQR_line_MHz": 79.2}, "Au2": {"Vzz_1e21_V_per_m2": 4.78, "asymmetry": 0.0, "Vzz_axis": "along c (along its bonds to Ca and Mg)", "isotope": "197Au", "quadrupole_coupling_size_MHz": 63.2, "highest_NQR_line_MHz": 31.6}, "Au3": {"Vzz_1e21_V_per_m2": -12.6, "asymmetry": 0.0, "Vzz_axis": "along c (towards a neighbouring Mg)", "isotope": "197Au", "quadrupole_coupling_size_MHz": 167, "highest_NQR_line_MHz": 83.5}}}, "ground_state": {"method": "r²SCAN", "program": "dft", "energy_above_hull_meV_per_atom": 50, "magnetic_order": "none"}, "notes_on_the_results": {"notes": ["At Au3, a coarser mesh of k-points changes the gradient by 6%.", "By Löwdin's projections in the DFT code, Au1's d orbitals hold 9.74 electrons, and dxy + dx²−y² − (dxz + dyz)/2 − dz² is +0.01, with z along the axis of Vzz; Au2's d orbitals hold 9.76 electrons, and dxy + dx²−y² − (dxz + dyz)/2 − dz² is 0.00, with z along the axis of Vzz; Au3's d orbitals hold 9.73 electrons, and dxy + dx²−y² − (dxz + dyz)/2 − dz² is −0.01, with z along the axis of Vzz. These counts move charge from anions to cations, so they compare only between sites with like neighbours, and to about 0.03 electron. A positive imbalance makes Vzz more positive, but uneven p orbitals, which aren't counted, often outweigh it.", "The gradient at Au1, Au2 and Au3 is less sure than the known error says. Those of linear gold(I) were 11 to 38% too small, and those of square-planar gold(III) up to 1.9 mm/s off, most of all where the measured one is near zero.", "At Ca1, Ca2, Ca3 and Mg, a coarser mesh of k-points may change the gradient by up to a quarter, or by 0.04 × 10²¹ V/m² where it is small."]}, "run_times": {"this_property": ["r²SCAN single point with electric field gradients (12 atoms, 882 k-points): 68 s on 4 vCPUs (Intel Xeon).", "r²SCAN single point with electric field gradients on a coarser k-mesh as a check (12 atoms, 400 k-points): 64 s on 4 vCPUs (Intel Xeon).", "r²SCAN single point (12 atoms, 400 k-points): 43 s on 4 vCPUs (Intel Xeon).", "Together these used 12 vCPU-minutes."]}}